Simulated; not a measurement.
{"property": "binding of a point defect to a dislocation", "host": "GaN", "host_structure": "wurtzite", "dislocation": "threading edge (a-type) dislocation", "burgers_vector": "1/3⟨11-20⟩, 3.18 Å long", "line": "[0001]", "glide_plane": "{1-100}", "form": "8 ring (rings as seen along the line), which in r²SCAN lies 0.12 eV/Å above the lowest form found", "defect": "Y in place of Ga", "series": ["Substitutes for Ga, and its vacancy, at the threading edge (a-type) dislocation (8 ring) in GaN, by defect", "Y in place of Ga at the dislocations of GaN, by dislocation"], "definition": "The defect's energy in the perfect crystal less that at its best place found at the core, each over the same cell without it, so that a positive value means attraction. The defect is defined by the atoms added and removed, and may take any shape. The main value has the Fermi level at the middle of each method's own gap, and on each side the charge that HSE06 makes stable there, among those found. The cores' own bands keep their filling.", "cell": "A periodic cell of 680 atoms, 10.4 Å long along the line, has two straight dislocations of opposite sign. Each lies 18 Å from the nearest other, and the cell was strained to cancel its mean stress, except along the line. One dislocation takes the defect.", "method": "Plane-wave PAW DFT in our DFT code, at 0 K, with no vibrations or spin–orbit coupling. Every run has a cutoff of 330 eV (the middle of its fade, and below the program's default for many elements) and Gaussian smearing of 0.01 eV. r²SCAN relaxed the structures, at its own lattice. The values in HSE06 and a dielectric-dependent r²SCAN hybrid (18.4% exact exchange, which is 1/ε∞ in r²SCAN) are single points on those. Each supercell's energy follows our DFT code's search for lower electronic states, magnetic ones included. The reference is a perfect supercell of 672 atoms with the same length along the line. Forces are under 0.02 eV/Å, at the k-point (¼, ¼, ¼). Charged cells have Kumagai and Oba's correction, with r²SCAN's static permittivity (a mean of 9.9), and the two cells are aligned by the potential at the atoms farthest from the cores. A charge counts only where our own test finds its carriers bound to the defect, and not spread through the cell or along a core. A carrier that only a hybrid's own relaxation would trap is missed.", "search": "At the core the learned potential PET-MAD made 61 relaxations, from unlike sites and from random leaps. At each charge of the main search another learned potential relaxed 41 starts. DFT relaxed 10 structures: the lowest of those and some sites picked for their strain or bonding, and at other charges its own lowest. The perfect crystal was searched likewise, with 3 in DFT.", "known_errors": "This kind of calculation missed its small check against measurements. In Si, r²SCAN binds neutral O 44% and neutral B 90% more strongly than measured, and neutral Au 53% more weakly, though measurements average over sites. A weaker check of sites, mostly against images of nitride alloys, passed with 9 of 10: in eight cases in GaN, AlN and diamond (four from one experiment) r²SCAN puts the solute on the observed side of the core, as its size alone would, and in GaN it picks the dislocation that gathers more Al, but not the one that gathers more Mg. Binding energies in other hosts, and the charge levels, are unchecked. In 15 repeats, a cell with 1.8 times the atoms changed r²SCAN's binding by 0.025 eV (3%) on average, and by up to 0.08 eV (20%) for a charged dopant in GaAs. In 5, a longer line changed it by 0.016 eV (1%) on average. In 29 random cases, two searches from different seeds, one twice as wide and neither with exchanges of atoms, gave main values within 0.05 eV in 25. For a vacancy and an interstitial in SiC they differed by 0.6 and 0.7 eV (19 and 66%). In 6 cases the energy at some charge differed by over 0.1 eV, so the other charges and the levels are less sure. On 67 bindings in 14 semiconductors, r²SCAN in VASP differed by 0.024 eV (2%) on average, and at most by 0.18 eV (43%), for Cu in InP. That leaves out five in which VASP ended in another spin state, and those in which it gave no value. In 58 tests of r²SCAN, PBEsol and RPBE on small cells, these settings gave forces within 0.5% of those at 600 eV with the default cores.", "doubts": ["Some of these results are doubtful; see the notes after them."], "charge": {"at_the_core": 0, "in_the_perfect_crystal": 0}, "binding_energy_eV": {"r²SCAN": 3.14, "HSE06": 3.05, "dielectric-dependent r²SCAN hybrid": 3.04}, "agreement": "All find attraction. They span 0.10 eV, or 3% of their mean size.", "by_charge": {"+2": {"r²SCAN at the core": "leaves holes in a band", "r²SCAN in the perfect crystal": "leaves holes in a band"}, "+1": {"r²SCAN at the core": "5 N at 2.22–2.72 Å, 1.0 μB, but not stable while the clean core is neutral, so the core itself may hold these carriers", "r²SCAN in the perfect crystal": "not calculated"}, "0": {"r²SCAN at the core": "5 N at 2.23–2.51 Å, 0.0 μB", "r²SCAN in the perfect crystal": "4 N at 2.18–2.21 Å, 0.0 μB", "binding_eV": {"r²SCAN": 3.14, "HSE06": 3.05}}, "−2": {"r²SCAN at the core": "not calculated", "r²SCAN in the perfect crystal": "leaves electrons in a band"}}, "charge_levels": {"about": "Transitions between the charges that count, in eV above the perfect crystal's valence edge, so with no shallow, hydrogen-like ones. HSE06 has only the charges that r²SCAN makes stable in or near its gap, at the core or in the crystal. The core's are given only within the window in which the clean core stays neutral, as judged by the clean array's bands and by opening or forming a bond to trap two carriers, with like trials of one. Here it's narrowed by a deeper trap, which separate runs found by relaxing a guest's charged form without the guest.", "r²SCAN": {"crystal's_gap": 2.37, "in_the_perfect_crystal": "none found", "window": [0.5, 2.03], "at_the_core": "none found", "binding_eV_with_the_Fermi_level_at_the_window's_ends": [3.14, 3.14]}, "HSE06": {"crystal's_gap": 3.21, "in_the_perfect_crystal": "none found", "window": [0.65, 2.76], "at_the_core": "none found", "binding_eV_with_the_Fermi_level_at_the_window's_ends": [3.05, 3.05]}}, "by_place": {"about": "r²SCAN's binding at each unlike place that it relaxed, with the charge 0 there and in the perfect crystal.", "columns": ["x from the core's middle (Å)", "y", "the clean site's volume (% over the crystal's)", "nearest atoms", "binding (eV)"], "rows": [[1.6, 1.5, 10.7, "5 N at 2.23–2.51 Å", 3.14], [-1.8, 1.5, 10.4, "5 N at 2.23–2.50 Å", 3.14], [-0.2, 2.3, 15.6, "4 N at 2.16–2.55 Å", 2.48], [0.1, 0.2, 6.8, "4 N at 2.14–2.50 Å", 1.69], [-12.0, 0.3, -1.0, "4 N at 2.17–2.20 Å", -0.15, "between the dislocations"], [1.4, -1.4, -8.3, "4 N at 2.11–2.17 Å", -0.88]]}, "structures_in_r²SCAN": {"about": "Of the main states. Atoms are given in Å from the guest, with z along the line, and at the core y normal to {1-100}. The crystal's nearest neighbours are 1.95 Å apart. A Löwdin charge depends on its basis, and suits only a comparison of the two places.", "clean_core": {"period_ang": 5.18, "in_5.18_ang_of_line": {"rings_of_3_4_5_or_7_atoms": {}, "atoms_without_their_four_usual_neighbours": {"Ga bonded to 3 N": 1, "N bonded to 3 Ga": 1}}, "shortest_and_longest_bonds_ang": {"Ga–N": [1.82, 2.22]}, "least_and_greatest_bond_angle_deg": [90, 129]}, "at_the_core": {"ang_from_the_core's_middle": 2.2, "side": "away from the extra half-plane (stretched)", "clean_site's_Voronoi_volume_percent_over_the_crystal's": 10.7, "clean_site's_neighbours": {"N": 4}, "electron's_potential_energy_at_the_clean_site_over_the_far_atoms'_eV": -0.35, "nearest_atoms": "5 N at 2.23–2.51 Å", "ang_off_its_site": 0.27, "host_atoms_that_moved_over_0.3_bonds": 4, "Lowdin_charge_e": 1.22, "moment_added_to_the_cell_muB": 0.0, "atoms": ["Y 0.00 0.00 0.00", "N 0.45 -0.09 2.18", "N 1.20 -1.89 -0.49", "N 2.05 1.08 -0.45", "N -1.54 -1.86 -0.47", "N -2.25 1.02 -0.44", "Ga -0.15 -3.00 0.18", "N 0.59 -0.12 -2.97", "Ga 1.20 -1.88 -2.38", "Ga 2.03 1.06 -2.38", "Ga 1.76 2.85 0.21", "Ga -1.95 2.84 0.20", "Ga 1.15 -1.78 2.75"]}, "in_the_perfect_crystal": {"nearest_atoms": "4 N at 2.18–2.21 Å", "ang_off_its_site": 0.07, "host_atoms_that_moved_over_0.3_bonds": 0, "Lowdin_charge_e": 1.07, "moment_added_to_the_cell_muB": 0.0, "relaxation_volume_from_the_cell's_pressure_ang3": 11.4, "atoms": ["Y 0.00 0.00 0.00", "N 1.81 -1.04 -0.64", "N -1.81 -1.04 -0.64", "N 0.00 2.09 -0.64", "N 0.00 0.00 2.21", "N 0.00 0.00 -3.08", "Ga -1.65 -0.95 -2.56", "Ga 1.65 -0.95 -2.56", "Ga 0.00 1.91 -2.56", "Ga 3.26 -0.02 0.07", "Ga -3.26 -0.02 0.07", "Ga 1.64 -2.81 0.07", "Ga -1.61 2.83 0.07", "Ga 1.61 2.83 0.07", "Ga -1.65 -2.81 0.07", "Ga 0.00 1.86 2.72", "Ga -1.61 -0.93 2.72", "Ga 1.61 -0.93 2.72"]}}, "notes_on_the_results": {"doubts": ["With the guest replaced by Ga again, the dislocation relaxed up to 0.29 eV below the clean cell in r²SCAN. In every method such a fall is taken off the binding of each state whose core has changed in that way, which for the main one is 0.29 eV in r²SCAN, 0.48 eV in HSE06 and 0.88 eV in the dielectric-dependent r²SCAN hybrid. A state that is only about halfway there is unsure by the whole fall, and a level includes any difference between its two charges' falls.", "Atoms over two bonds from the defect moved by up to 0.7 Å, so the core has shifted or been rebuilt, and the value holds for one defect in each 10 Å of line."]}, "run_times": ["r²SCAN relaxation of the host alone in the dipole's cell, with a search for lower electronic states, in our DFT code (680 atoms): 1,029 s on 32 vCPUs (AMD EPYC).", "a search of a defect's sites and shapes, with the learned potential PET-MAD, 2 runs (672 to 680 atoms): 220 to 319 s each on 16 vCPUs (AMD EPYC).", "r²SCAN relaxation of the defect in the dipole's cell, with a search for lower electronic states, in our DFT code, 10 runs (680 atoms): 47 to 219 s each on one H100.", "relaxations with a learned potential, and not DFT, 7 runs (672 to 680 atoms): 5 to 16 s each on one shared H100.", "r²SCAN relaxation of the host after the guest has left, in the dipole's cell, with a search for lower electronic states, in our DFT code, 4 runs (680 atoms): 45 to 53 s each on one H100.", "HSE06 single point of the defect in the dipole's cell, with a search for lower electronic states, in our DFT code, 2 runs (680 atoms): 83 to 98 s each on one H100.", "HSE06 single point of the host alone in the dipole's cell, with a search for lower electronic states, in our DFT code (680 atoms): 77 s on one H200.", "HSE06 single point of the host after the guest has left, in the dipole's cell, with a search for lower electronic states, in our DFT code (680 atoms): 84 s on one H100.", "r²SCAN relaxation of carriers that the clean core traps, in the dipole's cell, with a search for lower electronic states, in our DFT code, 2 runs (680 atoms): 3,060 to 13,334 s each on 32 vCPUs (AMD EPYC).", "r²SCAN relaxation of carriers that the clean core traps, in the dipole's cell, with a search for lower electronic states, in our DFT code, 7 runs (680 atoms): 47 to 89 s each on one H100.", "HSE06 single point of carriers that the clean core traps, in the dipole's cell, with a search for lower electronic states, in our DFT code (680 atoms): 86 s on one H100.", "dielectric-dependent r²SCAN hybrid single point of the defect in the dipole's cell, with a search for lower electronic states, in our DFT code (680 atoms): 110 s on one H100.", "dielectric-dependent r²SCAN hybrid single point of the host alone in the dipole's cell, with a search for lower electronic states, in our DFT code (680 atoms): 110 s on one H100.", "dielectric-dependent r²SCAN hybrid single point of the host after the guest has left, in the dipole's cell, with a search for lower electronic states, in our DFT code (680 atoms): 108 s on one H100.", "r²SCAN relaxation of the host alone in the perfect supercell, with a search for lower electronic states, in our DFT code (672 atoms): 531 s on 32 vCPUs (AMD EPYC).", "r²SCAN relaxation of the defect in the perfect supercell, with a search for lower electronic states, in our DFT code, 3 runs (672 atoms): 46 to 56 s each on one H100.", "HSE06 single point of the defect in the perfect supercell, with a search for lower electronic states, in our DFT code (672 atoms): 81 s on one H100.", "HSE06 single point of the host alone in the perfect supercell, with a search for lower electronic states, in our DFT code (672 atoms): 81 s on one H100.", "dielectric-dependent r²SCAN hybrid single point of the defect in the perfect supercell, with a search for lower electronic states, in our DFT code (672 atoms): 105 s on one H100.", "dielectric-dependent r²SCAN hybrid single point of the host alone in the perfect supercell, with a search for lower electronic states, in our DFT code (672 atoms): 99 s on one H200."]}